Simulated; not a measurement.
{"formula": "Pt", "space_group": "Fm-3m", "property": "sound speeds, the Debye temperature, and rough estimates of the thermal conductivity", "method": {"name": "Christoffel's equation for sound, starting from the crystal as relaxed in r²SCAN+rVV10", "program": "dft", "run_in": "r²SCAN+rVV10", "by_quantity": ["Debye temperature, longitudinal speed of sound, transverse speed of sound: r²SCAN+rVV10, from the elastic constants"], "in_general": "The elastic constants, from strained cells in the ground state's own method, give the speeds and the Debye temperature. Cahill's model gives the conductivity of a glass, and Slack's formula a rough one for the crystal, with no scattering calculated and the anharmonicity guessed from Poisson's ratio. In our test on 51 measured crystals, with r²SCAN's elastic constants, Slack's was typically off by a factor of 2.6, either way. The ground state's own program gives the stresses. Our own scripts fit the elastic constants to them, and apply the published formulas."}, "values": {"longitudinal_sound_speed_of_a_polycrystal_in_km/s": 4.1, "shear_sound_speed_of_a_polycrystal_in_km/s": 1.61, "Debye_mean_of_the_sound_speeds_in_km/s": 1.82, "highest_sound_speed_in_any_direction_in_km/s": 4.14, "lowest_sound_speed_in_any_direction_in_km/s": 1.48, "acoustic_impedance_of_a_polycrystal_in_MRayl": 87.8, "Debye_temperature_from_the_elastic_constants_in_K": 219, "least_lattice_thermal_conductivity_at_300_K_by_Cahill's_model_in_W/(m_K)": 0.62, "lattice_thermal_conductivity_at_300_K_by_Slack's_formula_in_W/(m_K)": null}, "structure": {"cell": {"a": 3.925}, "sites": [["Pt", "4a", 0, 0, 0]], "relaxed_in": "r²SCAN+rVV10", "starting_structure": "a measured one from the Crystallography Open Database"}, "notes_on_the_results": {"notes": ["Sound, from the elastic constants by the DFT code's r²SCAN+rVV10: in a polycrystal 4.10 km/s lengthwise and 1.61 in shear, from a bulk modulus of 286 GPa, a shear modulus of 55.2 GPa and a density of 21.43 g/cm³. Its acoustic impedance is 87.8 MRayl.", "The three waves' speeds in km/s are 4.03, 1.70 and 1.70 along a. Over all directions they range from 1.48 to 4.14.", "Debye temperature: 219 K, from a mean speed of 1.82 km/s, which is over the single crystal's directions and weights the slowest waves most.", "Cahill's model gives 0.62 W/(m K) at 300 K for the conductivity that its lattice would have as a glass, which is roughly the least that it could have.", "In r²SCAN+rVV10 it is a metal, whose electrons carry and scatter heat, so Slack's estimate is left out."]}, "run_times": {"this_calculation": ["r²SCAN+rVV10 relaxation in a fixed cell for the elastic constants, 2 runs (1 atom, 29×29×29 k-mesh, 1 step): 12 to 13 s each on 16 vCPUs (Intel Xeon)."]}}